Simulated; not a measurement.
{"formula": "Rh2SnSb", "space_group": "P2_1/m", "property": "orbital make-up of the electronic states", "method": {"name": "r²SCAN, with Löwdin's projections of the states", "program": "our DFT code", "known_error": "In our tests on 61 crystals, our DFT code and VASP agreed within 0.05 eV on a centre and 1 point on a share nine times in ten, but another choice of orbitals often changes a share by 10 to 60% of itself, and typically moves a centre by 0.1 eV, or by 0.3 for an early metal's d and 0.7 for a metal's p."}, "notes": ["Our DFT code projects the states on free atoms' orbitals, made orthogonal by Löwdin's method, and our own script averages over energy, so counts and shares are approximate.", "A shell's centre is the mean energy of the middle 80% of its filled states, over all its element's atoms, and its marks are the means around their 10% and 90% points. Its count includes its share of the bonds, so a formally empty shell has one too.", "Energies are from the Fermi level, and states are counted down to −12 eV, or −17 for Sn 5s, Sn 5p, Sb 5s and Sb 5p. A shell may have gaps between its marks, so its centre is a mean and needn't be a level. Weight in a distant band can pull a mark far out, and the centre too.", "Densities of states are of both spins, and are converged to about 5%, except beside narrow peaks and in dips. Those at the Fermi level are averaged over about 0.1 eV, so beside a steep edge they take in its tail.", "The rest of the states lies in shells that aren't named, such as most elements' outer s, or in no orbital, as between the atoms. Most metals' empty p shells aren't projected on, so their neighbours' counts and shares take in part of that weight.", "These states are calculated without spin–orbit coupling, which would split Sb 5p and Sn 5p."], "structure": {"cell": {"a": 5.831, "b": 3.877, "c": 6.564, "beta": 90.02}, "sites": [["Rh", "2e", 0.0049, 0.25, 0.2896], ["Rh", "2e", 0.5069, 0.25, 0.1985], ["Sn", "2e", 0.6962, 0.25, 0.5841], ["Sb", "2e", 0.2015, 0.25, 0.9115]], "relaxed_in": "r²SCAN", "starting_structure": "a calculated one from the Open Quantum Materials Database"}, "values": {"filled_shells": {"Rh 4d": {"electrons_per_atom": 8.5, "centre_eV": -2.65, "lower_mark_eV": -4.8, "upper_mark_eV": -1.1}, "Sn 5s": {"electrons_per_atom": 1.4, "centre_eV": -7.73, "lower_mark_eV": -9.4, "upper_mark_eV": -3.4}, "Sn 5p": {"electrons_per_atom": 2.5, "centre_eV": -3.36, "lower_mark_eV": -6.9, "upper_mark_eV": -0.8}, "Sb 5s": {"electrons_per_atom": 1.6, "centre_eV": -10.14, "lower_mark_eV": -11.7, "upper_mark_eV": -5.1}, "Sb 5p": {"electrons_per_atom": 3.1, "centre_eV": -4.11, "lower_mark_eV": -6.5, "upper_mark_eV": -1.2}}, "states_at_the_fermi_level_per_eV_per_atom": 0.18, "mean_states_per_eV_per_atom_in_ranges_from_the_fermi_level": {"−1.5 to 0 eV": 0.69, "−0.3 to 0 eV": 0.25, "0 to 0.3 eV": 0.17, "0 to 1.5 eV": 0.35}, "shares_at_the_fermi_level_percent": {"Rh 4d": 50, "Sn 5p": 19, "Sb 5p": 18, "Sb 5s": 4, "Sn 5s": 3, "the rest": 5}, "states_at_the_fermi_level_per_eV_per_atom_of_its_element": {"Rh 4d": 0.18, "Sn 5s": 0.019, "Sn 5p": 0.14, "Sb 5s": 0.029, "Sb 5p": 0.13}}, "ground_state": {"method": "r²SCAN", "program": "our DFT code", "energy_above_hull_meV_per_atom": 0, "magnetic_order": "none"}, "notes_on_the_results": {"notes": ["Within 1.5 eV of the Fermi level the density of states, per eV and atom and averaged over about 0.1 eV, is highest (1.53) at the lower end of that range. Within 1.5 eV of the Fermi level it is lowest (0.17) at +0.15 eV."]}, "run_times": {"this_property": ["Our DFT code, r²SCAN single point with density of states (8 atoms, 324 k-points, 1,870-point k-mesh for the density of states): 30 s on 16 vCPUs (AMD EPYC)."]}}